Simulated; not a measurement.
{"series": "HF splitting across Hf–O in amorphous films", "what_changes": "the film", "about": "These values are gathered from the members' own records, and the series may have further members that aren't given here. A pair of members is compared in the methods that have both. The methods disagree on it if two put it in opposite orders, each by more than any stated margin, and it's otherwise too close to tell if one is within that margin. Signs are counted likewise. A percentage is null where the mean size is within the margin. Agreement between methods doesn't show that they're right.", "quantities": [{"quantity": "the lowest energy of reaction, in eV", "methods_and_checks": ["Plane-wave PAW DFT in VASP 6.6.1, at Γ, in periodic amorphous cells with no surface, which a learned potential quenched or annealed and DFT relaxed. The learned potential PET-MAD searched the bonds, and r²SCAN+rVV10 repeated a few. The other methods are single points at its structures. A molecule H–Y splits across a bond M–X, to give M–Y and X–H. It reacts, with no second one to help it, and energies have no zero-point term. A top is a path's highest saddle, and its barrier counts from the lowest minimum found before it, inside the film. A lowest value is among the few bonds that DFT repeated, and a typical one is a mean over about three near the potential's median. Energies over the free gas include the strain of making room in a cell of fixed volume, which a surface would spare, and which can outweigh the bonds' own energies in a dense film or for a large molecule. At a metal, Y usually ends among several cations, of which M is only one and needn't be the nearest, so a film's different bonds can give much the same products. In a silicate X may have no second Si, so that the reaction there cuts no bridge between two Si. These reactions missed our thin check against measurements: the lowest energies of reaction were about 1.1 eV (530%) too low, the measured ones lay between our lowest and typical ones, and one of three orders was wrong. In small molecules all four functionals put such tops about 0.2 eV (15%) under CCSD(T)'s, so their agreement doesn't bound the error. A typical value is also unsure by about 0.2 eV (11 to 27%), from the choice of bonds. In films with a metal, a harder search moved values by up to 0.4 eV (about half their size), and a large molecule's typical ones by far more."], "members": [{"member": "amorphous HfAl₂O₅", "note": "M and X stay bonded.", "r²SCAN+rVV10": -1.45, "r²SCAN": -1.25, "rev-vdW-DF2": -1.03, "PBE0-D3(BJ)": -1.33}, {"member": "amorphous HfO₂", "note": "M and X stay bonded.", "r²SCAN+rVV10": -1.73, "r²SCAN": -1.51, "rev-vdW-DF2": -1.38, "PBE0-D3(BJ)": -1.54}, {"member": "amorphous Hf₂Si₂O₅N₂", "note": "M and X stay bonded.", "r²SCAN+rVV10": -2.71, "r²SCAN": -2.48, "rev-vdW-DF2": -2.45, "PBE0-D3(BJ)": -2.46}, {"member": "amorphous La₂Hf₂O₇", "r²SCAN+rVV10": -2.19, "r²SCAN": -1.99, "rev-vdW-DF2": -1.86, "PBE0-D3(BJ)": -2.06}], "agreement": {"margin": 0.1, "all methods": {"on_each_member's_sign": {"agree": 4, "disagree": 0}, "on_each_pair's_order": {"agree": 6, "disagree": 0}}, "r²SCAN against r²SCAN+rVV10": {"on_each_member's_sign": {"agree": 4, "disagree": 0}, "on_each_pair's_order": {"agree": 6, "disagree": 0}, "mean_difference": 0.212, "mean_absolute_difference_as_percent_of_the_mean_size": 10.5, "mean_absolute_difference_in_changes_between_members_as_percent_of_their_mean_size": 2.6}, "rev-vdW-DF2 against r²SCAN+rVV10": {"on_each_member's_sign": {"agree": 4, "disagree": 0}, "on_each_pair's_order": {"agree": 6, "disagree": 0}, "mean_difference": 0.34, "mean_absolute_difference_as_percent_of_the_mean_size": 16.8, "mean_absolute_difference_in_changes_between_members_as_percent_of_their_mean_size": 11.8}, "PBE0-D3(BJ) against r²SCAN+rVV10": {"on_each_member's_sign": {"agree": 4, "disagree": 0}, "on_each_pair's_order": {"agree": 6, "disagree": 0}, "mean_difference": 0.172, "mean_absolute_difference_as_percent_of_the_mean_size": 8.5, "mean_absolute_difference_in_changes_between_members_as_percent_of_their_mean_size": 10.6}}}, {"quantity": "a typical energy of reaction, in eV"}]}